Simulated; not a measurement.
{"formula": "BaSrNF", "space_group": "R3m", "property": "shifts of the vibrations at Γ with pressure", "method": {"name": "harmonic modes at Γ, from force constants by perturbation theory in r²SCAN, in cells with 2% less and more volume, with the shape and atoms relaxed", "program": "The DFT code, with our own scripts for the modes and their slopes", "known_error": "In our tests on 14 insulators without moments, half of 62 measured slopes, all under 10 cm⁻¹ per GPa, were met within 0.4, and nine in ten within 1.1."}, "notes": ["A Grüneisen parameter is −d ln ν/d ln V, and a slope is that times the frequency over the bulk modulus, both at zero pressure and 0 K.", "In our tests, two codes' Grüneisen parameters differed by up to 0.15 for lines above 170 cm⁻¹, and mostly by up to 0.4 for those from 90 to 150, and none under 90 was compared. For a line near 90 cm⁻¹ that pressure softens fast, they were −5.9 and −4.4.", "Polar modes are taken at their transverse frequencies.", "The remaining notes are on the crystal's structure and ground state.", "The gap in r²SCAN is typically 20 to 30% too narrow, by our tests."], "values": {"highest_mode_slope_cm-1_per_GPa": 7.0, "highest_mode_gruneisen_parameter": 0.81, "least_gruneisen_parameter_of_modes_from_50_cm-1": 0.81, "modes": [{"frequency_cm-1": 84, "symmetry": "E", "allowed_in": "Raman and infrared", "gruneisen_parameter": 1.6, "slope_cm-1_per_GPa": 2.7, "kinetic_energy_and_motion": "Sr 54%, Ba 43%"}, {"frequency_cm-1": 135, "symmetry": "E", "allowed_in": "Raman and infrared", "gruneisen_parameter": 3.3, "slope_cm-1_per_GPa": 8.8, "kinetic_energy_and_motion": "F 88%"}, {"frequency_cm-1": 147, "symmetry": "A1", "allowed_in": "Raman and infrared", "gruneisen_parameter": 3.4, "slope_cm-1_per_GPa": 9.8, "kinetic_energy_and_motion": "F 79%, Ba 18%"}, {"frequency_cm-1": 198, "symmetry": "A1", "allowed_in": "Raman and infrared", "gruneisen_parameter": 0.93, "slope_cm-1_per_GPa": 3.6, "kinetic_energy_and_motion": "Sr 65%, Ba 27%"}, {"frequency_cm-1": 236, "symmetry": "E", "allowed_in": "Raman and infrared", "gruneisen_parameter": 1.35, "slope_cm-1_per_GPa": 6.3, "kinetic_energy_and_motion": "N 94%; stretches Ba–N and Sr–N"}, {"frequency_cm-1": 439, "symmetry": "A1", "allowed_in": "Raman and infrared", "gruneisen_parameter": 0.81, "slope_cm-1_per_GPa": 7.0, "kinetic_energy_and_motion": "N 91%; stretches Ba–N and Sr–N"}], "bulk_modulus_GPa": 51, "percent_change_of_axes_for_1_percent_of_volume": {"a": 0.3, "c": 0.4}}, "structure": {"cell": {"a": 3.795, "c": 19.904}, "sites": [["Ba", "3a", 0, 0, 0], ["Sr", "3a", 0, 0, 0.1864], ["N", "3a", 0, 0, 0.5921], ["F", "3a", 0, 0, 0.776]], "relaxed_in": "r²SCAN", "starting_structure": "a calculated one from the Alexandria database"}, "ground_state": {"method": "r²SCAN", "program": "dft", "energy_above_hull_meV_per_atom": 16, "magnetic_order": "none"}, "notes_on_the_results": {"notes": ["A separate calculation of its harmonic spectrum, by frozen waves, found no imaginary mode at its own wavevectors."]}, "run_times": {"this_property": ["r²SCAN relaxation in a fixed cell, 5 runs (4 atoms, 500 k-points): from 9 s (1 step) to 18 s (5 steps) on 4 vCPUs (AMD EPYC), summing to 69 s.", "r²SCAN DFPT Γ-point phonons with their ground state, 3 runs (4 atoms, 196 k-points): 23 to 27 s each on 4 vCPUs (Intel Xeon), summing to 73 s.", "Together these used 9.5 vCPU-minutes."]}}